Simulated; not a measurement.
{"formula": "NbV3O8", "space_group": "Cm", "property": "lattice thermal conductivity", "of": {"temperature_K": 300}, "method": {"name": "the phonons' Boltzmann equation with three-phonon, four-phonon and isotope scattering but none by spins, and wave-like tunnelling between branches, on forces from r²SCAN+U", "program": "The DFT code, phono3py 4.13 and FourPhonon 1.3, with our own scripts for the force constants", "known_error": "In our test of r²SCAN near 300 K on 44 crystals that are bonded in three dimensions, it lay typically 13% above single crystals' measured values and 50% above polycrystals', and one in ten was off by a factor of 2. None of those was a metal or a magnet, or held hydrogen."}, "notes": ["Nb and V are ordered here on sites with like surroundings, over which a real sample may mix them at random. The conductivity is the ordered model's. Scattering by disorder is left out, so the disordered alloy's may be several times lower, above all where it mixes unlike masses.", "The conductivity is a mean over directions, for the perfect lattice as it is at 0 K, whether or not that survives to this temperature.", "The force constants were fitted to the forces in 70 randomly displaced supercells, with Born charges found by perturbation theory with PBEsol+U, on the crystal as relaxed in that, with a U of 2.4 eV on V.", "The strongest bonds set the cubic forces' share, which says little of a loosely held atom.", "The carriers' medians are weighted by the heat that each mode carries, and that of the free path needn't be the product of the other two. These medians follow whichever modes still carry the heat, so more scattering can raise them.", "Branches are counted from the lowest at each wavevector.", "The phonons' mesh has 910 wavevectors, and a listed mode's share of the heat is that of all its equivalent wavevectors together. The modes nearest Γ also stand for the longer waves that the mesh misses, so their shares, and those of the lowest frequencies, depend on the mesh.", "Tunnelling between branches is in the conductivity, and is left out of the shares of the heat and of the medians.", "The grains' walls are taken to scatter every phonon. The values by axis within one grain have the bulk crystal's tunnelling.", "An element's sites are numbered in the order in which the structure lists them.", "The heat capacity and the diffusivity too are the vibrations' alone.", "Wavevectors q are in the reciprocal axes of the conventional cell.", "The remaining notes are on the crystal's structure and ground state.", "In our tests on oxides, the gap in r²SCAN with a U missed measured ones by 0.5 eV on average, and was about as often too wide as too narrow.", "r²SCAN+U can choose the wrong magnetic order, or give one to a crystal that really has none."], "values": {"conductivity_W_per_m_K": 6.4, "conductivity_by_axis_W_per_m_K": {"a": 5.2, "b": 8.6, "c": 5.4}, "isotopically_pure_conductivity_W_per_m_K": 6.4, "conductivity_in_100_nm_grains_W_per_m_K": 4.3, "conductivity_by_axis_within_one_100_nm_grain_W_per_m_K": {"a": 3.6, "b": 6.0, "c": 3.4}, "frequency_below_which_heat_is_carried_in_100_nm_grains_cm-1": {"50%": 88, "90%": 295}, "percent_of_heat_by_the_lowest_three_branches_in_100_nm_grains": 72, "lattice_thermal_diffusivity_mm2_per_s": 2.5, "isochoric_heat_capacity_MJ_per_m3_K": 2.53, "heat_carriers": {"median_free_path_nm": 36, "median_speed_km_per_s": 3.5, "median_lifetime_ps": 9.3, "percent_of_heat_capacity_that_carries_half_the_heat": 0.77}, "frequency_below_which_heat_is_carried_cm-1": {"50%": 72, "90%": 229}, "percent_of_heat_by_frequency_cm-1": {"0 to 50": 31, "50 to 100": 41, "100 to 150": 13, "150 to 200": 4, "200 to 250": 3, "250 to 300": 2, "300 to 350": 3, "over 350": 4}, "percent_of_heat_by_branch": {"1": 33, "2": 29, "3": 19, "4": 2, "5": 2, "6": 1, "7 to 36": 13}, "modes_that_carry_the_most_heat": [{"branch": 2, "at": "q = (0, 1/13, 0)", "equivalent_wavevectors": 2, "frequency_cm-1": 24, "speed_km_per_s": 3.6, "lifetime_ps": 140, "percent_of_heat": 3.5}, {"branch": 1, "at": "q = (0, 0, 1/7)", "equivalent_wavevectors": 2, "frequency_cm-1": 23, "speed_km_per_s": 3.0, "lifetime_ps": 130, "percent_of_heat": 2.5}, {"branch": 1, "at": "q = (0, 1/13, 0)", "equivalent_wavevectors": 2, "frequency_cm-1": 22, "speed_km_per_s": 3.7, "lifetime_ps": 80, "percent_of_heat": 2.2}, {"branch": 3, "at": "q = (1/5, 0, 0)", "equivalent_wavevectors": 2, "frequency_cm-1": 44, "speed_km_per_s": 7.5, "lifetime_ps": 24, "percent_of_heat": 2.1}, {"branch": 2, "at": "q = (0, 0, 1/7)", "equivalent_wavevectors": 2, "frequency_cm-1": 25, "speed_km_per_s": 3.4, "lifetime_ps": 84, "percent_of_heat": 2.0}, {"branch": 1, "at": "q = (1/5, 0, −1/7)", "equivalent_wavevectors": 2, "frequency_cm-1": 28, "speed_km_per_s": 3.5, "lifetime_ps": 74, "percent_of_heat": 1.8}, {"branch": 1, "at": "q = (1/5, 1/13, 0)", "equivalent_wavevectors": 4, "frequency_cm-1": 32, "speed_km_per_s": 3.6, "lifetime_ps": 41, "percent_of_heat": 1.7}, {"branch": 1, "at": "q = (0, 1/13, 1/7)", "equivalent_wavevectors": 4, "frequency_cm-1": 32, "speed_km_per_s": 3.3, "lifetime_ps": 46, "percent_of_heat": 1.7}], "heat_capacity_weighted_anharmonic_linewidth_percent_of_frequency": 2.1, "cubic_forces_at_classical_thermal_displacements_percent_of_harmonic": 16, "four_phonon_percent_of_heat_carrying_phonons_scattering": 7, "tunnelling_percent_of_conductivity": 6}, "structure": {"cell": {"a": 12.191, "b": 3.794, "c": 6.59, "beta": 106.45}, "sites": [["Nb", "2a", 0, 0, 0], ["V", "2a", 0.0998, 0, 0.5808], ["V", "2a", 0.2956, 0, 0.9725], ["V", "2a", 0.3963, 0, 0.5445], ["O", "2a", 0.0635, 0, 0.2816], ["O", "2a", 0.1352, 0, 0.9068], ["O", "2a", 0.2497, 0, 0.6453], ["O", "2a", 0.3332, 0, 0.2889], ["O", "2a", 0.4617, 0, 0.9357], ["O", "2a", 0.5569, 0, 0.5713], ["O", "2a", 0.8342, 0, 0.9837], ["O", "2a", 0.9371, 0, 0.6283]], "relaxed_in": "r²SCAN+U (U = 1 eV on V)", "starting_structure": "a calculated one from the Materials Project"}, "ground_state": {"method": "r²SCAN+U", "program": "dft", "energy_above_hull_meV_per_atom": 30, "magnetic_order": "antiferromagnetic"}, "notes_on_the_results": {"notes": ["The forces are those of the antiferromagnetic state that was calculated, at 0 K. Its spins or orbitals then have less symmetry than the crystal, so the fit averages the force constants over their domains, and misses the harmonic forces by 2.7%. Heat that the spins carry is left out, and so is their scattering of phonons. That scattering would lower the lattice's part, above all where the spins are disordered. In our test at 300 K, MnF₂, MnO and MnTe, and NiO and Fe₂O₃ with a U, came out at 0.7 to 1.4 times their measured conductivities, but Cr₂O₃ at 3.4 times.", "The conductivity would be 8% higher without four-phonon scattering, and unchanged in the relaxation-time approximation.", "Our own correction for the longest sound waves, which phono3py's mesh samples poorly, gives 13% of the conductivity.", "Tunnelling isn't calculated again for the mean values without four-phonon scattering, with one isotope of each element and in grains, but is held at 0.41 W/(m K).", "By the fitted force constants, the lowest optical mode at Γ is 127 cm⁻¹, moving the atoms mostly along b, with 50% of its kinetic energy on V (39% on V1), 36% on Nb and 14% on O; and the lowest mode of the waves that double the cell, at the zone-boundary point q = (1, 0, 0), is 52 cm⁻¹, moving the atoms mostly along b, with 41% of its kinetic energy on V (15% on V1 and 14% on V2), 31% on Nb and 28% on O.", "A separate calculation of its harmonic spectrum, by frozen waves, found no imaginary mode at its own wavevectors."]}, "run_times": {"this_property": ["Drawing of randomly displaced supercells: 3 s on 4 vCPUs (AMD EPYC).", "r²SCAN+U single point, 12 runs (spin-polarised): from 6 s (120 atoms, 6 k-points) to 9 s (96 atoms, 2×2×2 k-mesh) on one H100 GPU, summing to 92 s.", "r²SCAN+U single point, 39 runs (spin-polarised): from 84 s (72 atoms, 2×2×2 k-mesh) to 12 min (120 atoms, 4 k-points) on 4 vCPUs, summing to 3.6 h.", "r²SCAN+U single point, 23 runs (spin-polarised): from 64 s (72 atoms, 2×2×2 k-mesh) to 6.5 min (120 atoms, 2×2×2 k-mesh) on 16 vCPUs, summing to 60 min.", "PBEsol+U single point, 4 runs (24 atoms, spin-polarised): from 9 s (18 k-points, light settings) to 34 s (36 k-points) on 4 vCPUs (AMD EPYC), summing to 71 s.", "PBEsol+U single point (24 atoms, 140 k-points, spin-polarised): 23 s on 16 vCPUs (AMD EPYC).", "PBEsol+U search for the lowest filling of the orbitals, 2 runs (24 atoms, 12 k-points, spin-polarised, light settings): 10 to 50 s each on 4 vCPUs (AMD EPYC).", "PBEsol+U relaxation (24 atoms, 36 k-points, spin-polarised, 7 steps): 24 s on 16 vCPUs (AMD EPYC).", "PBEsol+U single point with band energies, 2 runs (24 atoms, 140 k-points, spin-polarised): 36 s (bands at 37 k-points) and 1.7 min (bands at 101 k-points) on 16 vCPUs.", "PBEsol+U DFPT permittivity and Born charges with their ground state (24 atoms, 80 k-points, 96-point k-mesh for the field's response in a reduced basis, spin-polarised): 8.6 min on 16 vCPUs (AMD EPYC).", "phono3py and FourPhonon, phonon Boltzmann transport with three-phonon scattering and randomly sampled four-phonon processes, after a fit of force constants to given forces (12 atoms, 910 three-phonon q-points): 8.4 min on 16 vCPUs (Intel Xeon).", "Together these used 36 vCPU-hours and 92 s of an H100."]}}